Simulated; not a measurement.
{"formula": "C11H10Cl2CuIN2S2", "space_group": "P-1", "property": "relaxed structure and formation energy", "method": {"name": "r²SCAN+rVV10", "program": "dft", "known_error": "On molecular and organic crystals with hydrogen in our tests, none with a Hubbard U, it put 14 formation energies 0.1 eV per atom below their measured enthalpies, and made volumes 5% too small, on average. Its competing phases and elements may have used any of our builds. Put on one zero, their energies agreed within 0.13 meV per atom in nine of ten, but about one magnetic run in fifty ended in another state."}, "notes": ["The values with spin–orbit coupling rest on a further run, with no atom moved. All the others leave it out.", "The hull is built from a list of measured and predicted phases of these elements, in the same method. Most of those were relaxed by a learned potential and then loosely by DFT, which in a few left the potential's cell as it was.", "In our tests the cohesive energies of 22 transition metals missed by 0.4 eV per atom on average, and a compound carries its elements' errors in proportion.", "The formation energy leaves out zero-point energy, which matters with so much hydrogen.", "An organic compound can lie far above the hull and still keep, since its bonds change only over high barriers.", "The groups are judged by their atoms' distances, and leave out bonds to metals.", "A label such as N1 counts that element's sites, in the structure's order.", "Our list of phases has no other structure of this formula, so none was compared.", "r²SCAN binds monovalent Cu in halides too weakly against divalent Cu and the metal, by 0.3 to 0.5 eV for each Cu atom in our tests against measurement. So it makes the real CuCl, CuBr and CuI unstable, and halides with less Cu too stable.", "r²SCAN+rVV10 puts Cu's and Ag's filled d levels too high, so such a compound's gap is typically 0.6 to 1.1 eV too narrow, and can close."], "caution": "Some of these results are doubtful; see the notes after them.", "values": {"formation_energy_eV_per_atom": -0.048, "energy_above_hull_meV_per_atom": 289, "cohesive_energy_eV_per_atom": 4.6, "band_gap_eV": 1.67, "gap_is_direct": false, "least_direct_gap_eV": 1.68, "density_g_per_cm3": 2.09, "volume_Å3_per_atom": 13.61, "magnetic_order": "none", "formation_energy_with_spin_orbit_eV_per_atom": -0.047, "band_gap_with_spin_orbit_eV": 1.66, "least_direct_gap_with_spin_orbit_eV": 1.67, "covalent_groups_of_non_metals_per_formula_unit": {"C10H8N2S2": 1, "CH2Cl2": 1}, "dimensions_of_bonding": 1, "is_polar": false, "nearest_neighbours_Å": {"H–C": 1.08, "N–C": 1.34, "C–C": 1.38, "C–Cl": 1.77, "C–S": 1.77, "N–Cu": 2.02, "Cu–I": 2.61}, "neighbours": {"N1 and N2": "2 C at 1.34 to 1.35 Å (117° apart) and 1 Cu at 2.02 Å", "H1, H2, H3, H4, H5, H6, H7, H8, H9 and H10": "1 C at 1.08 to 1.09 Å", "Cu": "2 N at 2.02 Å (102° apart), 1 Cu at 2.58 Å and 2 I at 2.61 and 2.62 Å [CuN₂I₂ tetrahedron, angles 102 to 121°]", "C1": "2 H at 1.09 Å (112° apart) and 2 Cl at 1.77 and 1.78 Å (Cl–C–Cl 111°)", "C2, C3, C6 and C9": "1 H at 1.09 Å, 1 N at 1.34 to 1.35 Å and 1 C at 1.38 Å (N–C–C 123 to 124°)", "C4, C5, C8 and C11": "1 H at 1.08 Å and 2 C at 1.38 to 1.40 Å (C–C–C 118 to 119°)", "C7 and C10": "2 C at 1.39 to 1.40 Å (118° apart) and 1 S at 1.77 Å", "S1 and S2": "1 C at 1.77 Å and 1 S at 2.03 Å (C–S–S 103 to 104°)", "I": "2 Cu at 2.61 and 2.62 Å (59° apart)", "Cl1 and Cl2": "1 C at 1.77 to 1.78 Å"}, "shortest_distances_of_other_pairs_Å": {"Cu–C": 2.92}, "lowest_mixture_of_other_formulas": [{"formula": "NH4Cl", "space_group": "P-43m", "share_of_atoms": 0.414, "formation_energy_eV_per_atom": -0.706, "structure_is_from": "the Materials Project"}, {"formula": "C", "share_of_atoms": 0.362}, {"formula": "CuS2", "space_group": "Pnnm", "share_of_atoms": 0.103, "formation_energy_eV_per_atom": -0.214, "structure_is_from": "the Materials Project"}, {"formula": "CH4", "space_group": "I-43m", "share_of_atoms": 0.086, "formation_energy_eV_per_atom": -0.258, "structure_is_from": "the Materials Project"}, {"formula": "I2", "share_of_atoms": 0.035}], "energy_above_that_mixture_meV_per_atom": 289}, "structure": {"cell": {"a": 8.244, "b": 10.109, "c": 10.441, "alpha": 112.62, "beta": 99.93, "gamma": 89.93}, "sites": [["N", "2i", 0.1934, 0.2211, 0.4446], ["N", "2i", 0.2495, 0.1976, 0.7404], ["H", "2i", 0.0419, 0.9686, 0.8096], ["H", "2i", 0.0539, 0.2823, 0.8367], ["H", "2i", 0.0705, 0.3953, 0.5522], ["H", "2i", 0.1423, 0.8089, 0.7236], ["H", "2i", 0.2033, 0.5656, 0.475], ["H", "2i", 0.2242, 0.4072, 0.075], ["H", "2i", 0.331, 0.0627, 0.3316], ["H", "2i", 0.3488, 0.7564, 0.1067], ["H", "2i", 0.4747, 0.2163, 0.2447], ["H", "2i", 0.4623, 0.126, 0.6642], ["Cu", "2i", 0.1101, 0.1064, 0.5448], ["C", "2i", 0.1202, 0.8868, 0.8238], ["C", "2i", 0.1598, 0.3599, 0.4827], ["C", "2i", 0.1869, 0.2761, 0.8543], ["C", "2i", 0.2336, 0.4543, 0.4399], ["C", "2i", 0.2822, 0.3453, 0.9871], ["C", "2i", 0.3056, 0.1749, 0.3609], ["C", "2i", 0.3498, 0.4044, 0.3524], ["C", "2i", 0.386, 0.2614, 0.3125], ["C", "2i", 0.4139, 0.1889, 0.758], ["C", "2i", 0.4521, 0.3345, 0.0048], ["C", "2i", 0.4805, 0.745, 0.1134], ["S", "2i", 0.4112, 0.5848, 0.8312], ["S", "2i", 0.4403, 0.5308, 0.3016], ["I", "2i", 0.1986, 0.8442, 0.4374], ["Cl", "2i", 0.0189, 0.7961, 0.9073], ["Cl", "2i", 0.3124, 0.9722, 0.9286]], "relaxed_in": "r²SCAN+rVV10", "before_relaxation": {"source": "a measured one from the Crystallography Open Database", "space_group": "P-1", "cell": {"a": 8.425, "b": 10.318, "c": 10.67, "alpha": 113.92, "beta": 97.23, "gamma": 92.21}, "sites": [["N", "2i", 0.2011, 0.2348, 0.4624], ["N", "2i", 0.2482, 0.2012, 0.7491], ["H", "2i", 0.0564, 0.9539, 0.8253], ["H", "2i", 0.0738, 0.2882, 0.8516], ["H", "2i", 0.0984, 0.408, 0.569], ["H", "2i", 0.159, 0.8384, 0.7274], ["H", "2i", 0.2139, 0.5608, 0.4873], ["H", "2i", 0.2264, 0.4047, 0.0713], ["H", "2i", 0.3265, 0.0916, 0.341], ["H", "2i", 0.3809, 0.7473, 0.103], ["H", "2i", 0.4521, 0.2356, 0.2548], ["H", "2i", 0.4549, 0.1386, 0.6856], ["Cu", "2i", 0.1113, 0.1101, 0.553], ["C", "2i", 0.1326, 0.8824, 0.8227], ["C", "2i", 0.1704, 0.3726, 0.5038], ["C", "2i", 0.1861, 0.2799, 0.8618], ["C", "2i", 0.2389, 0.4648, 0.4559], ["C", "2i", 0.276, 0.3506, 0.9936], ["C", "2i", 0.3037, 0.1882, 0.3713], ["C", "2i", 0.3439, 0.4139, 0.3616], ["C", "2i", 0.3789, 0.2728, 0.3185], ["C", "2i", 0.4082, 0.1932, 0.7649], ["C", "2i", 0.4387, 0.3398, 0.0076], ["C", "2i", 0.4934, 0.7398, 0.1098], ["S", "2i", 0.4279, 0.5768, 0.8312], ["S", "2i", 0.4287, 0.5373, 0.3049], ["I", "2i", 0.1919, 0.8494, 0.4276], ["Cl", "2i", 0.0427, 0.7572, 0.8572], ["Cl", "2i", 0.3044, 0.9674, 0.9353]]}}, "measured": ["Measured at 193 K: a = 8.425 Å, b = 10.318 Å, c = 10.670 Å, α = 113.92°, β = 97.23° and γ = 92.21° (Blake et al., Chemical Communications, 2001; COD 7114774). The relaxed volume is 5.7% smaller. In the measured cell, the relaxed fractional coordinates put the farthest atom 0.59 Å from its measured place."], "notes_on_the_results": {"notes": ["DFT reaches this structure both by itself and after a learned potential has taken the relaxation's first steps. No distortion of lower symmetry was looked for, except any that an order of spins or orbitals brings, so the crystal may be unstable against one.", "The crystal's relaxation moved far from the starting structure.", "Its volume ends 6% smaller than in the measured structure from which it began. The calculation leaves out thermal and zero-point expansion.", "Through its 2 N and 2 I, Cu shares an edge with 1 Cu. That count leaves out C, S and Cl.", "The strongest bonds, judged by their lengths, form chains and separate CH₂Cl₂ groups, and the shortest contact between those is H–H at 2.28 Å. That joins two of one kind of part, and not parts of different kinds. Between atoms other than H it is Cl–Cl at 3.14 Å.", "The formation energy is relative to N₂ molecules, H₂ molecules, fcc Cu, graphite, orthorhombic S₈, solid I₂ and Cl₂ molecules.", "No moments survive from a start with parallel spins.", "The band gap is indirect, from the zone-boundary point k = (0, 0.5, 0) to the zone-boundary point k = (0.5, −0.5, 0). The least direct gap lies at a point near k = (0.22, 0.32, 0.16). Here k is in the reciprocal axes of the conventional cell."]}, "run_times": {"relaxation_and_ground_state": ["The learned potential PET-MAD, first guess at the structure, which DFT may not use (58 atoms): 65 s on 4 vCPUs (AMD EPYC).", "r²SCAN+rVV10 single point, 3 runs (58 atoms): from 10 s (8 k-points) to 27 s (18 k-points, spin-polarised) on 16 vCPUs (AMD EPYC), summing to 58 s.", "r²SCAN+rVV10 relaxation, 4 runs (58 atoms): from 14 s (18 k-points, 2 steps) to 53 s (12 k-points, 13 steps) on 16 vCPUs (AMD EPYC), summing to 2.2 min.", "r²SCAN+rVV10 single point with band energies, 2 runs (58 atoms, 18 k-points): 38 s (bands at 69 k-points) and 38 s (bands at 67 k-points) on 16 vCPUs (AMD EPYC).", "r²SCAN+rVV10+SOC single point with band energies (58 atoms, 8 k-points, bands at 14 k-points): 35 s on 16 vCPUs (AMD EPYC).", "Together these used 85 vCPU-minutes."]}}